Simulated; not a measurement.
{"formula": "Ca2ZnGe2O7", "space_group": "P-42_1m", "property": "Seebeck coefficient against doping and temperature", "of": {"carriers": "electrons"}, "method": {"name": "Boltzmann equation at a constant relaxation time, on HSE06's bands with spin–orbit coupling, as our own script fitted them to its levels and r²SCAN's", "program": "The DFT code and BoltzTraP2 26.3.1", "known_error": "In our only tests with gaps over 1 eV in r²SCAN, on three oxides and TiCoSb, whose gaps reach 2.2 eV, it fell short of all 14 measured coefficients, typically by a third."}, "notes": ["BoltzTraP2 interpolated the bands from 75 k-points that symmetry leaves distinct, and misses further points near the edges by about 2 meV.", "Each mass is that of one parabolic band with as many electrons and the same conductivity or Seebeck coefficient.", "The values without an axis are for grains of all orientations side by side.", "While one sign of carrier conducts, the coefficient depends on how the relaxation time changes with energy, and not on its length. The second set of values has scattering in proportion to the density of states, which in doped crystals missed measurements by more, nearly always falling short, and sometimes had the wrong sign.", "The highest power factor is sought among the dopings of 10¹⁷ to 10²¹ per cm³ that give the coefficient the carriers' own sign, and leave the Fermi level within 0.5 eV of the gap.", "Doping only moves the Fermi level in the static crystal's bands, which is crude at 10²¹ per cm³. Phonon drag and polarons are left out, and whether the crystal can be so doped or so heated isn't calculated.", "The remaining notes are on the crystal's structure and ground state.", "The gap in r²SCAN is typically 20 to 30% too narrow, by our tests."], "caution": "Some of these results are doubtful; see the notes after them.", "structure": {"cell": {"a": 7.959, "c": 5.155}, "sites": [["Ca", "4e", 0.1661, 0.6661, 0.4917], ["Zn", "2a", 0, 0, 0], ["Ge", "4e", 0.3549, 0.8549, 0.0568], ["O", "2c", 0, 0.5, 0.7985], ["O", "4e", 0.3604, 0.8604, 0.7234], ["O", "8f", 0.0864, 0.1732, 0.7747]], "relaxed_in": "r²SCAN", "starting_structure": "a measured one from the Crystallography Open Database"}, "values": {"net_doping_per_cm3": [1e+18, 1e+19, 1e+20, 1e+21], "seebeck_coefficient_microvolt_per_K": {"300 K": [-381, -193, -58, null], "600 K": [-472, -277, -109, null], "900 K": [-525, -329, -149, null]}, "seebeck_coefficient_with_scattering_by_density_of_states_microvolt_per_K": {"300 K": [-332, -151, -35, null], "600 K": [-422, -230, -72, null], "900 K": [-474, -279, -105, null]}, "seebeck_coefficient_by_axis_microvolt_per_K": {"a": {"300 K": [-381, -193, -58, null], "600 K": [-472, -277, -109, null], "900 K": [-525, -329, -149, null]}, "c": {"300 K": [-381, -193, -58, null], "600 K": [-471, -277, -109, null], "900 K": [-525, -329, -148, null]}}, "conductivity_over_relaxation_time_1e18_per_ohm_m_s": {"300 K": [0.066, 0.66, 6.2, null], "600 K": [0.064, 0.64, 6.1, null], "900 K": [0.062, 0.62, 5.9, null]}, "conductivity_over_relaxation_time_by_axis_1e18_per_ohm_m_s": {"a": {"300 K": [0.066, 0.66, 6.2, null], "600 K": [0.064, 0.64, 6.1, null], "900 K": [0.062, 0.62, 6.0, null]}, "c": {"300 K": [0.066, 0.65, 6.2, null], "600 K": [0.064, 0.63, 6.1, null], "900 K": [0.062, 0.61, 5.9, null]}}, "fermi_level_above_the_conduction_band_bottom_eV": {"300 K": [-0.05, 0.02, 0.18, null], "600 K": [-0.15, -0.03, 0.17, null], "900 K": [-0.28, -0.1, 0.14, null]}, "conductivity_mass_in_electron_masses": {"300 K": [0.43, 0.43, 0.45, null], "600 K": [0.44, 0.44, 0.46, null], "900 K": [0.45, 0.46, 0.47, null]}, "seebeck_mass_in_electron_masses": {"300 K": [0.42, 0.42, 0.42, null], "600 K": [0.42, 0.42, 0.43, null], "900 K": [0.43, 0.43, 0.43, null]}, "highest_power_factor_over_relaxation_time_1e10_W_per_m_K2_s": {"300 K": 2.7, "600 K": 7.3, "900 K": 13}, "doping_at_that_power_factor_per_cm3": {"300 K": 2e+19, "600 K": 7e+19, "900 K": 1e+20}, "seebeck_coefficient_at_that_power_factor_microvolt_per_K": {"300 K": -131, "600 K": -135, "900 K": -134}, "gap_of_these_bands_eV": 4.91}, "ground_state": {"method": "r²SCAN", "program": "dft", "energy_above_hull_meV_per_atom": 29, "magnetic_order": "none"}, "notes_on_the_results": {"notes": ["The bands are r²SCAN's, corrected by a fit to HSE06's own levels at 37 k-points. Near the edges the fit misses a point that is left out of it by about 4 meV, on average.", "The bands have a gap of 4.91 eV, against a gap of 3.68 eV in r²SCAN with spin–orbit coupling.", "Within 0.3 eV of their bottom, the conduction bands have minima at Γ (one valley).", "A null Seebeck coefficient at one doping is where the Fermi level would lie over 0.5 eV beyond the gap, which wasn't calculated."]}, "run_times": {"this_property": ["r²SCAN+SOC single point with band energies, 5 runs (24 atoms, 24 k-points): from 29 s (bands at 7 k-points) to 1.9 min (bands at 67 k-points) on 16 vCPUs (Intel Xeon), summing to 4.6 min.", "Gaussian-process model of a hybrid's correction to the bands, 3 runs: 1 s each on 4 vCPUs (AMD EPYC), summing to 3 s.", "HSE06+SOC single point with band energies, 5 runs (24 atoms, 16 k-points, bands at 6 k-points, light settings): 3.2 to 6.0 min each on 32 vCPUs (Intel Xeon), summing to 22 min.", "BoltzTraP2, band interpolation and Boltzmann transport (24 atoms, 34 bands, 75 irreducible k-points): 6 s on 4 vCPUs (AMD EPYC).", "BoltzTraP2, band interpolation and search for valleys (24 atoms, 34 bands, 75 irreducible k-points): 2 s on 4 vCPUs (AMD EPYC).", "Together these used 13 vCPU-hours."]}}